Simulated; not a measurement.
{"material": "amorphous SiO₂/largely crystalline HfO₂ with an oxide layer of 75% Mo and 25% P", "family": "dipole layers between amorphous silica and largely crystalline hafnia", "design": {"dopant": "Mo", "codopant": "P", "share": 25}, "added_cations_1e14_per_cm2": {"Mo": 5.44, "P": 1.81}, "method": "Learned potentials made this structure. NEP89 quenched the two films, and PET-MAD relaxed them, and then, with every mass set to 25 u, melted the middle of the stack at 5000 K, held it at 3200 K for 4.5 ps, cooled it to 1400 K in 9 ps and then to 100 K, and relaxed it. r²SCAN at 500 eV (PAW, Γ point, dipole correction) then relaxed it for up to 12 steps, towards 0.12 eV/Å. Atoms tagged 0 stayed where the potentials put them, and those tagged 2 moved as one body. The undoped stacks' and crystalline oxides' values were calculated beforehand in the DFT code, with the same PAW files. A threshold shift is the vacuum step of a blank, which is the same stack with a layer of HfO₂, less this stack's. In trials with P alone, no chain of bonds joined the silica to the hafnia in 3 of 16 cells. The shift of such a cell is that of two separate faces with the oxide between them, and not of a bonded gate stack.", "check_against_measurements": "This method missed its check: for six elements, differences between mean shifts were 0.32 V off, where 0.25 was allowed and predicting no change gives 0.44. That supports a large change's direction, and not its size. The other quantities are unchecked. No measured shift was compared for Mo. No measured shift was compared for P.", "limits": "There is no silicon channel, gate metal or fixed charge, and the layer was put at the interface by hand. The potentials have no explicit long-range electrostatics. PET-MAD's energies favour large dipoles more than r²SCAN's do, so it probably exaggerates differences between layers. The slab's free faces can set its gap. The melt's height is fixed by an assumed volume for each oxide, which the added thickness mostly repeats.", "note": "This is one small glass. Its step scatters from glass to glass by 0.6 to 1.2 V, depending on the layer, so only the mean of many is a prediction. A state's shares are as the DFT code divides it among the atoms, and another division would give other shares.", "zero_of_the_shifts": "The blank only adds HfO₂ to HfO₂, which should shift nothing, yet its vacuum step lies 0.26 ± 0.05 V from that of the stack with no layer, for an unknown cause. So the zero of these shifts is unsure by about that much, and those from the blank were mostly more negative than the measured ones. This layer's mean shift is negative from the blank and positive from the stack with no layer, so the calculation doesn't show which way it moves a threshold.", "r2SCAN": {"vacuum_step_hafnia_less_silica_eV": -0.138, "slab_gap_eV": 1.626, "highest_filled_state_shares": {"Si": 0.0, "O": 0.95, "Hf": 0.05, "Mo": 0.0, "P": 0.0}, "lowest_empty_state_shares": {"Si": 0.02, "O": 0.4, "Hf": 0.0, "Mo": 0.58, "P": 0.0}, "threshold_shift_V": -1.779, "largest_force_left_eV_per_angstrom": 0.118, "dopants": {"Mo": {"effective_coordination_number": 4.12, "oxygen_bond_angstrom": 1.794, "share_of_its_oxygens_on_Si": 0.16, "share_of_its_oxygens_on_Hf": 0.44}, "P": {"effective_coordination_number": 3.96, "oxygen_bond_angstrom": 1.531, "share_of_its_oxygens_on_Si": 0.0, "share_of_its_oxygens_on_Hf": 0.62}}, "Si_O_Si_bridges": 46, "oxygens_on_one_Si": 4, "O_O_bonds": 0}, "structure_from_the_learned_potentials": {"cell_angstrom": [10.5, 10.5, 31.0], "elements": "Si Si O O Si O Si O O O O O Si O O O Si O O O O Si O O Si O O O O O Si O O O O O O Si O O Si O O O Si O O O O O O Si O Si O O O Si O Si Si O Si Si Si Si Si O Si O Si O O O O Hf O Hf O O Hf O O Hf Hf Hf O Hf Hf O Hf O O O O O O O O Hf Hf O O O Hf Hf O Hf O O O O O Hf O O Hf Hf O O O Hf O O O O O Hf O O O Hf Hf O O O O Hf Hf Hf O O O O Mo O O O O Mo O Mo O O O O O O O O O P O P Mo O O O O O O Mo O Mo O", "tags": "1110110010101001010011110011100110001110111001110010000001111010000001102221222211111211211112222121222122122211211222111121112111222122112121211111111111111111111111111111111", "positions_angstrom": [[0.213, 7.666, 11.328], [10.019, 4.82, 11.401], [9.577, 7.723, 10.177], [8.092, 8.083, 7.954], [0.196, 2.836, 9.285], [0.119, 8.462, 12.78], [3.524, 4.917, 7.979], [3.116, 3.634, 7.035], [1.678, 8.412, 11.037], [4.098, 6.416, 5.487], [4.173, 3.346, 11.664], [0.769, 2.7, 6.058], [1.746, 8.786, 12.676], [2.774, 8.664, 6.457], [2.64, 6.227, 7.62], [7.511, 1.531, 10.026], [5.498, 5.743, 6.119], [0.154, 4.301, 9.99], [1.29, 6.825, 5.531], [4.812, 10.078, 6.051], [5.312, 9.492, 10.162], [4.463, 4.69, 10.854], [0.395, 6.112, 11.752], [3.546, 0.752, 11.082], [6.309, 0.128, 6.245], [5.06, 5.32, 7.626], [5.262, 8.261, 12.474], [4.178, 5.936, 11.839], [3.482, 4.674, 9.571], [6.863, 2.955, 7.689], [2.055, 2.389, 7.014], [5.064, 1.675, 9.328], [7.97, 8.532, 14.218], [10.346, 6.828, 7.872], [1.585, 2.335, 8.572], [8.13, 5.674, 8.966], [2.197, 10.137, 13.388], [7.278, 0.901, 11.534], [5.861, 1.373, 12.176], [6.619, 6.899, 6.063], [9.966, 2.041, 12.096], [10.355, 1.809, 10.516], [6.828, 7.265, 10.667], [3.594, 10.123, 8.486], [2.75, 7.057, 6.226], [8.429, 5.203, 11.435], [6.027, 4.744, 10.407], [7.361, 9.773, 11.591], [6.418, 1.572, 5.486], [9.166, 7.465, 5.631], [8.472, 1.534, 12.391], [3.431, 10.082, 6.88], [10.021, 4.987, 6.121], [7.791, 7.989, 6.346], [2.642, 0.963, 6.516], [6.151, 4.342, 5.512], [6.517, 0.387, 7.83], [4.252, 7.092, 12.952], [0.234, 1.902, 17.156], [4.358, 0.239, 9.746], [4.311, 1.808, 12.074], [9.66, 3.036, 8.041], [7.303, 5.722, 10.39], [9.029, 7.041, 8.793], [10.364, 6.546, 6.261], [6.956, 3.012, 6.055], [6.589, 1.735, 8.716], [8.534, 3.008, 5.659], [9.867, 3.431, 6.466], [10.169, 3.609, 12.454], [6.217, 8.672, 11.223], [7.341, 9.453, 5.793], [6.033, 7.331, 25.508], [8.425, 9.08, 23.501], [3.226, 0.33, 25.455], [7.651, 5.47, 18.064], [5.704, 2.081, 23.697], [9.842, 0.327, 23.986], [6.032, 0.331, 25.508], [3.176, 9.082, 23.498], [0.178, 7.573, 19.87], [5.215, 2.697, 19.801], [3.28, 0.616, 19.783], [2.599, 1.776, 21.395], [0.161, 3.86, 20.073], [7.177, 9.08, 25.085], [1.919, 8.236, 20.258], [8.449, 1.936, 21.386], [4.591, 7.331, 23.981], [0.964, 5.755, 20.453], [3.169, 9.278, 21.343], [9.086, 4.922, 19.24], [3.342, 5.239, 16.427], [5.704, 5.58, 23.696], [3.175, 2.082, 23.499], [0.784, 0.328, 25.511], [3.175, 5.584, 23.499], [6.544, 8.859, 16.487], [8.474, 3.832, 25.46], [5.715, 7.236, 20.255], [1.929, 5.578, 25.086], [6.033, 3.832, 25.51], [0.454, 9.079, 23.698], [0.535, 5.56, 15.766], [7.178, 5.58, 25.086], [1.928, 2.078, 25.086], [0.21, 7.002, 17.866], [7.178, 2.08, 25.086], [0.783, 3.829, 25.514], [3.224, 3.831, 25.454], [4.493, 4.053, 21.748], [4.052, 7.189, 21.691], [8.425, 2.082, 23.502], [2.198, 1.077, 18.103], [6.589, 0.554, 18.156], [3.225, 7.331, 25.457], [9.841, 7.328, 23.986], [4.592, 3.832, 23.982], [7.101, 0.339, 20.903], [8.995, 3.94, 16.59], [9.707, 3.506, 21.766], [2.766, 5.468, 21.334], [0.453, 5.579, 23.699], [1.437, 2.25, 19.628], [4.223, 9.047, 15.478], [9.779, 7.669, 21.67], [0.452, 2.079, 23.701], [5.39, 0.519, 19.882], [1.889, 3.724, 21.573], [4.438, 0.506, 21.847], [0.785, 7.328, 25.511], [1.93, 9.077, 25.085], [9.841, 3.828, 23.987], [1.754, 0.143, 21.848], [8.474, 7.331, 25.461], [8.474, 0.329, 25.459], [4.043, 0.111, 17.521], [8.373, 9.14, 21.425], [4.592, 0.332, 23.983], [9.568, 0.294, 18.342], [5.703, 9.082, 23.695], [9.497, 0.311, 21.925], [8.425, 5.583, 23.501], [6.103, 5.092, 20.12], [8.301, 8.368, 15.849], [1.242, 2.941, 14.958], [6.883, 7.836, 21.578], [3.425, 2.799, 17.573], [0.888, 10.149, 18.336], [3.859, 7.417, 15.897], [6.87, 3.239, 21.576], [1.916, 1.344, 14.246], [4.705, 6.543, 14.443], [9.215, 1.954, 19.516], [2.025, 7.555, 16.24], [0.384, 1.251, 13.159], [5.827, 4.498, 17.532], [4.642, 7.228, 17.392], [3.541, 1.836, 13.544], [9.235, 9.174, 19.539], [7.091, 7.132, 18.848], [5.706, 3.775, 20.795], [3.532, 5.217, 19.359], [0.578, 6.948, 16.39], [0.196, 3.632, 16.523], [4.863, 9.06, 19.964], [8.083, 6.638, 16.416], [2.088, 0.663, 15.817], [8.866, 9.961, 16.644], [0.934, 4.249, 17.972], [2.769, 7.665, 13.297], [5.634, 10.442, 16.711], [5.834, 1.031, 15.446], [4.049, 4.427, 17.779], [10.23, 7.941, 15.597]]}, "structure_after_r2SCAN": {"cell_angstrom": [10.5, 10.5, 31.0], "elements": "Si Si O O Si O Si O O O O O Si O O O Si O O O O Si O O Si O O O O O Si O O O O O O Si O O Si O O O Si O O O O O O Si O Si O O O Si O Si Si O Si Si Si Si Si O Si O Si O O O O Hf O Hf O O Hf O O Hf Hf Hf O Hf Hf O Hf O O O O O O O O Hf Hf O O O Hf Hf O Hf O O O O O Hf O O Hf Hf O O O Hf O O O O O Hf O O O Hf Hf O O O O Hf Hf Hf O O O O Mo O O O O Mo O Mo O O O O O O O O O P O P Mo O O O O O O Mo O Mo O", "tags": "1110110010101001010011110011100110001110111001110010000001111010000001102221222211111211211112222121222122122211211222111121112111222122112121211111111111111111111111111111111", "positions_angstrom": [[0.221, 7.547, 11.332], [9.98, 4.697, 11.447], [9.582, 7.672, 10.191], [8.092, 8.083, 7.954], [0.194, 2.811, 9.28], [0.21, 8.432, 12.729], [3.524, 4.917, 7.979], [3.116, 3.634, 7.035], [1.741, 8.136, 10.977], [4.098, 6.416, 5.487], [4.205, 3.27, 11.64], [0.769, 2.7, 6.058], [1.852, 8.59, 12.588], [2.774, 8.664, 6.457], [2.64, 6.227, 7.62], [7.54, 1.493, 10.004], [5.498, 5.743, 6.119], [0.152, 4.253, 10.025], [1.29, 6.825, 5.531], [4.812, 10.078, 6.051], [5.323, 9.421, 10.138], [4.491, 4.606, 10.816], [0.287, 6.016, 11.85], [3.609, 0.698, 11.082], [6.309, 0.128, 6.245], [5.06, 5.32, 7.626], [5.26, 8.202, 12.474], [4.261, 5.859, 11.79], [3.475, 4.632, 9.56], [6.863, 2.955, 7.689], [2.055, 2.389, 7.014], [5.076, 1.651, 9.334], [8.021, 7.783, 13.872], [10.346, 6.828, 7.872], [1.585, 2.335, 8.572], [8.13, 5.674, 8.966], [2.43, 9.948, 13.173], [7.351, 0.82, 11.503], [5.954, 1.331, 12.148], [6.619, 6.899, 6.063], [10.067, 1.884, 12.061], [10.365, 1.734, 10.452], [6.819, 7.184, 10.672], [3.594, 10.123, 8.486], [2.75, 7.057, 6.226], [8.386, 5.052, 11.422], [6.038, 4.65, 10.321], [7.378, 9.69, 11.547], [6.418, 1.572, 5.486], [9.166, 7.465, 5.631], [8.581, 1.354, 12.373], [3.431, 10.082, 6.88], [10.021, 4.987, 6.121], [7.791, 7.989, 6.346], [2.642, 0.963, 6.516], [6.151, 4.342, 5.512], [6.517, 0.387, 7.83], [4.317, 6.968, 12.945], [0.029, 1.349, 16.794], [4.395, 0.194, 9.742], [4.401, 1.742, 12.06], [9.66, 3.036, 8.041], [7.299, 5.648, 10.379], [9.029, 7.041, 8.793], [10.364, 6.546, 6.261], [6.956, 3.012, 6.055], [6.589, 1.735, 8.716], [8.534, 3.008, 5.659], [9.867, 3.431, 6.466], [10.173, 3.458, 12.46], [6.219, 8.598, 11.219], [7.341, 9.453, 5.793], [6.099, 6.593, 25.251], [8.491, 8.342, 23.244], [3.291, -0.408, 25.198], [7.751, 4.808, 17.88], [5.77, 1.343, 23.44], [9.908, -0.411, 23.729], [6.098, -0.406, 25.251], [3.241, 8.344, 23.242], [0.124, 6.736, 19.649], [5.231, 1.976, 19.498], [3.238, -0.209, 19.588], [2.65, 1.04, 21.197], [0.241, 3.178, 19.892], [7.242, 8.342, 24.828], [1.804, 7.601, 20.0], [8.509, 1.184, 21.142], [4.657, 6.593, 23.724], [1.113, 5.04, 20.228], [3.144, 8.544, 21.057], [9.236, 4.498, 19.121], [3.504, 4.778, 16.174], [5.77, 4.842, 23.439], [3.241, 1.344, 23.242], [0.849, -0.41, 25.254], [3.241, 4.846, 23.242], [6.561, 8.193, 16.1], [8.539, 3.094, 25.203], [5.705, 6.531, 19.935], [1.994, 4.84, 24.829], [6.098, 3.094, 25.253], [0.519, 8.342, 23.441], [0.648, 4.954, 15.545], [7.244, 4.842, 24.829], [1.994, 1.341, 24.829], [0.192, 6.422, 17.582], [7.243, 1.342, 24.83], [0.849, 3.091, 25.257], [3.289, 3.093, 25.197], [4.572, 3.336, 21.458], [4.058, 6.474, 21.401], [8.49, 1.344, 23.245], [2.337, 0.46, 17.919], [6.998, -0.274, 17.993], [3.29, 6.593, 25.2], [9.906, 6.59, 23.729], [4.658, 3.094, 23.725], [7.15, -0.389, 20.646], [8.942, 3.513, 16.462], [9.745, 2.782, 21.526], [2.868, 4.718, 21.125], [0.518, 4.841, 23.442], [1.565, 1.619, 19.357], [4.175, 8.696, 15.64], [9.766, 6.902, 21.44], [0.518, 1.341, 23.444], [5.414, -0.205, 19.622], [1.931, 2.994, 21.366], [4.489, -0.199, 21.564], [0.85, 6.591, 25.254], [1.995, 8.34, 24.828], [9.906, 3.09, 23.73], [1.789, -0.556, 21.677], [8.54, 6.593, 25.204], [8.54, -0.409, 25.202], [4.472, -0.184, 17.553], [8.398, 8.414, 21.174], [4.658, -0.406, 23.726], [9.531, -0.411, 18.098], [5.769, 8.344, 23.438], [9.552, -0.432, 21.662], [8.49, 4.845, 23.244], [6.22, 4.348, 19.833], [8.383, 7.674, 15.511], [1.31, 2.559, 14.825], [6.873, 7.136, 21.253], [3.399, 2.278, 17.265], [0.908, 9.654, 17.958], [3.924, 7.004, 15.924], [6.908, 2.46, 21.271], [2.087, 1.059, 14.14], [4.81, 6.345, 14.382], [9.316, 1.293, 19.278], [2.078, 6.979, 16.084], [0.593, 1.036, 12.948], [5.911, 3.86, 17.265], [4.631, 6.725, 17.446], [3.701, 1.704, 13.55], [9.311, 8.456, 19.29], [7.116, 6.483, 18.563], [5.769, 3.037, 20.491], [3.654, 4.581, 19.113], [0.636, 6.344, 16.137], [0.134, 3.072, 16.358], [4.874, 8.357, 19.705], [8.11, 6.022, 16.176], [2.261, 0.278, 15.67], [8.919, 9.244, 16.335], [0.915, 3.629, 17.796], [2.808, 7.459, 13.278], [5.94, 9.853, 16.551], [6.224, 0.466, 15.323], [4.132, 3.852, 17.501], [10.312, 7.277, 15.256]]}, "run_times": ["melt and quench of 2 cells with the learned potential PET-MAD, 64 runs (175 atoms): 2,249 to 5,786 s each on 4 vCPUs (AMD EPYC, Intel Xeon).", "r²SCAN relaxation, 127 runs (175 atoms): 171 to 1,363 s each on 16 vCPUs (AMD EPYC, Intel Xeon).", "HSE06 single point, 3 runs (175 atoms): 626 to 751 s each on 16 vCPUs (AMD EPYC).", "r²SCAN relaxation (175 atoms): 1,046 s on 16 vCPUs (Intel Xeon)."]}